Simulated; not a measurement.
{"material": "amorphous Sb₁₀Ge₇Se₈₃", "nominal_atomic_percent": {"Ge": 7.0, "Sb": 10.0, "Se": 83.0}, "how_its_cells_were_made": "A learned potential (a NEP) cooled 6 melts of about 100 atoms (starting temperature 1200 K) at 0.7 K/ps, under 0.3 GPa, and another, PET-MAD, annealed them. VASP, in r²SCAN+rVV10 without spin, then relaxed each glass's atoms and volume at 0 K. The melts were cooled under a load, which was chosen to bring six trial glasses near their measured densities. So fast a quench leaves more disorder than a real glass has, and the composition may really crystallise or unmix.", "cell": "Number 6 of 6. One cell's values scatter about the glass's.", "atoms_in_the_cell": {"Ge": 7, "Sb": 10, "Se": 83}, "structure": {"method": "A learned potential's quench, last relaxed in r²SCAN+rVV10 by our DFT code.", "cubic_cell_side_angstrom": 14.534, "positions_angstrom": {"Ge": [[4.99, 1.23, 9.8], [3.88, 11.8, 6.04], [0.69, 8.62, 9.58], [13.91, 1.67, 2.08], [1.65, 3.23, 14.5], [7.02, 14.27, 1.34], [8.01, 2.15, 3.68]], "Sb": [[4.92, 13.43, 12.91], [3.61, 5.7, 3.78], [9.6, 12.88, 7.78], [14.13, 3.56, 8.72], [5.04, 11.43, 2.37], [0.6, 6.56, 12.63], [1.63, 5.89, 6.82], [3.71, 9.79, 13.32], [4.47, 2.1, 1.65], [11.84, 3.36, 13.64]], "Se": [[0.83, 12.68, 7.33], [8.24, 11.73, 11.35], [9.01, 1.65, 7.21], [3.05, 7.98, 9.53], [12.32, 1.19, 0.44], [13.9, 9.42, 4.08], [2.74, 11.63, 4.03], [12.1, 12.69, 4.54], [12.61, 2.16, 11.39], [6.15, 1.38, 14.34], [9.04, 0.67, 2.14], [9.6, 10.38, 5.11], [11.64, 10.26, 14.1], [2.61, 11.29, 8.03], [9.68, 9.02, 14.35], [7.06, 2.14, 10.65], [0.5, 3.9, 12.53], [11.36, 9.79, 9.47], [0.47, 3.77, 1.94], [9.42, 2.64, 13.15], [0.24, 9.17, 7.31], [14.45, 12.14, 13.84], [2.78, 6.92, 0.67], [6.62, 8.77, 9.87], [8.56, 12.54, 5.38], [13.95, 14.15, 4.9], [1.84, 0.81, 14.37], [5.03, 8.34, 6.16], [4.2, 5.38, 6.27], [2.66, 3.98, 9.78], [12.79, 11.12, 2.95], [11.48, 12.98, 11.78], [1.1, 0.03, 1.97], [10.19, 7.84, 8.73], [0.64, 3.56, 6.34], [5.95, 10.62, 6.01], [1.31, 8.82, 1.31], [3.82, 4.12, 14.45], [7.49, 10.85, 9.29], [3.09, 11.56, 0.62], [13.84, 6.89, 10.38], [9.65, 8.28, 2.04], [5.22, 7.19, 1.05], [4.43, 11.29, 11.43], [12.99, 7.08, 14.02], [11.84, 3.8, 7.49], [7.38, 0.96, 5.68], [10.83, 12.5, 13.92], [0.41, 10.76, 10.58], [1.37, 6.83, 4.43], [6.37, 5.44, 12.47], [5.7, 13.87, 8.46], [13.85, 13.52, 12.17], [3.41, 6.03, 10.79], [7.02, 4.48, 10.41], [6.18, 3.56, 3.03], [4.52, 14.08, 6.4], [10.56, 1.83, 10.33], [7.14, 12.14, 0.44], [14.25, 7.07, 1.47], [10.38, 3.97, 9.34], [8.78, 4.03, 0.43], [1.74, 0.3, 7.73], [4.1, 2.85, 8.3], [8.29, 6.72, 4.96], [8.68, 4.58, 6.03], [13.25, 7.32, 6.92], [7.22, 13.83, 11.59], [12.09, 8.13, 5.02], [0.21, 1.09, 9.35], [8.32, 5.95, 13.68], [3.46, 0.61, 11.46], [9.77, 3.66, 4.18], [6.1, 9.14, 0.11], [10.97, 0.36, 6.92], [7.37, 7.73, 6.79], [12.92, 1.62, 4.23], [8.18, 9.53, 3.4], [0.74, 9.99, 12.78], [5.12, 7.87, 3.62], [5.38, 14.04, 3.04], [8.62, 7.59, 10.43], [11.59, 11.16, 7.59]]}}, "density": {"method": "The volume that VASP's r²SCAN+rVV10 gave after the learned potential's quench.", "known_error": "It was about 4% under the measured density in 32 chalcogenide glasses and films.", "g_per_cm3": 4.48}, "thermal_conductivity": {"method": "Calculated by the harmonic theory of Allen and Feldman, in r²SCAN+rVV10 without spin, by our plane-wave PAW DFT code. That relaxed the cell's atoms again at its volume, to 0.003 eV/Å, and found its force constants by perturbation theory, at 300 eV and Γ. They were interpolated to 4×4×4 wavevectors, with the long-ranged forces of the Born charges. A mode's diffusivity sums its couplings to the others by the heat flux, and we gave that sum's delta function a Gaussian's standard deviation of 0.35 meV, which is four spacings of the lower half of the modes. The modes have Bose–Einstein statistics, and the structure is frozen at every temperature. Anharmonicity, the long free paths of sound waves, any electrons' heat and a film's interfaces are left out.", "known_error": "It usually reads low, and it failed its check on changes. For about 35 chalcogenide glasses and films at room temperature, it gave a median of about 0.75 of the measured value, and 0.6 to 1.15 for eight in ten. Most bulk selenides read about 0.7, as did Ge₂Sb₂Te₅, the best-measured film, while one laboratory's films and two Te-rich glasses mostly read high. It followed the changes among bulk Ge–Ga–Se glasses, but among like tellurides it did worse than assuming none. Other temperatures are unchecked, and many such glasses soften or crystallise below 600 K.", "at_300_k_w_per_m_k": 0.142, "along_x_y_and_z_at_300_k_w_per_m_k": [0.121, 0.161, 0.145], "by_temperature_w_per_m_k": {"100 K": 0.132, "150 K": 0.138, "200 K": 0.14, "250 K": 0.141, "300 K": 0.142, "400 K": 0.143, "500 K": 0.143, "600 K": 0.143}}, "dielectric_response": {"method": "Perturbation theory in r²SCAN+rVV10 by our DFT code, on one shifted k-point, with the ions' part from the harmonic modes at Γ. One soft mode can dominate that part in a cell.", "known_error": "These weren't checked against measurements, and defect levels in a quenched cell's gap can inflate them. In 99 chalcogenide cells the electronic constant was a median 6% above that of a method in VASP, and the static one 9%.", "electronic_dielectric_constant": 8.16, "static_dielectric_constant": 13.0, "mean_born_charges_e": {"Ge": 2.52, "Sb": 2.75, "Se": -0.54}}, "run_times": ["r²SCAN+rVV10 relaxation, perturbation theory with a field and Allen–Feldman sums in our DFT code (100 atoms): 1,297 s on 16 vCPUs (AMD EPYC)."]}